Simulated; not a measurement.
{"title": "SiH₄(g) → SiH₃* + H*, at an adatom and the nearest rest atom (bare Si and bare Si) on Si(111)-2×2 with adatoms", "sort": "dissociative adsorption", "process": "epitaxy on Si from the vapour, or its doping, pretreatment or contamination", "equation": "SiH₄(g) → SiH₃* + H*", "surface": "Si(111)-2×2 with adatoms: one adatom over a second-layer atom (the T4 site) and one rest atom in each 2×2 unit, as a model of the clean face's larger reconstruction. It is clean. The site is an adatom and the nearest rest atom (Si and Si), which are bare. In the equation, * marks a group on the surface.", "molecules": ["silane"], "series": [{"series": "dissociative adsorption, as the face changes (reaction: SiH₄(g) → SiH₃* + H*; crystal: Si; cover of the other sites: none)", "what_changes": "the face", "here": "(111)-2×2 with adatoms, at an adatom and the nearest rest atom (bare Si and bare Si)"}, {"series": "dissociative adsorption, as the reaction changes (crystal: Si; face: (111)-2×2 with adatoms; cover of the other sites: none; at an adatom and the nearest rest atom (bare Si and bare Si))", "what_changes": "the reaction", "here": "SiH₄(g) → SiH₃* + H*"}, {"series": "dissociative adsorption, as the crystal changes (reaction: SiH₄(g) → SiH₃* + H*; face: (111)-2×2 with adatoms; cover of the other sites: none; site: an adatom and the nearest rest atom)", "what_changes": "the crystal", "here": "Si, at an adatom and the nearest rest atom (bare Si and bare Si)"}], "method": {"slab": "The slab has 8 atomic layers, and was built at the bulk's r²SCAN+rVV10 lattice constants. Its lowest two layers are held, as is the underside's ending of H. The top's reconstruction and cover were chosen, and weren't tested against others. For this record DFT relaxed all but the 36 held atoms of the slab's 111 (Si₉₉H₁₂), in a periodic cell of 13.31 by 13.31 Å at 60° (1.54 nm²) that is 30 Å high.", "dft": "Plane-wave PAW DFT in our DFT code, with a cutoff of 510 eV (around which the plane waves fade out), a 2×2 mesh of k-points shifted from Γ by 0.5 and 0.5 of a step, Gaussian smearing of 0.02 eV and a dipole correction. Each gas is one molecule in a box, at the same cutoff. Structures were converged on r²SCAN+rVV10's own forces, to 0.03 eV/Å unless a doubt says otherwise, by our optimiser, in which a learned potential only chooses the next point. Each energy is then a single point with a search for lower electronic states, magnetic ones included. The values in HSE06-D3(BJ), rev-vdW-DF2 and RPBE are such single points on r²SCAN+rVV10's structures, and not those methods' own minima or saddles. RPBE has no dispersion term, so can put a state that dispersion binds, as it does a large adsorbed molecule, far too high.", "search": "Paths were searched with the potential PET-MAD (PET-MAD-S 1.6, learned from r²SCAN without spin), with D3(BJ) added. From 4 choices of reacting atoms it relaxed 101 poses with the bonds half made, tried to climb from 17 of them to saddles, and drove the bonds from 10 other starts, and found 19 paths, repeats included. The choices were of these sorts: SiH₃ goes to the Si adatom and H to the Si rest atom; SiH₃ goes to the Si rest atom and H to the Si adatom. 3 of the lowest paths were then tried in DFT. The record gives one that runs downhill from the gas if there is one, and otherwise the lowest, preferring those without side reactions. Each saddle has a negative curvature in DFT, and was followed down on both sides. A lower path, or another reaction altogether, may exist. Any barrier between the gas and the path's start wasn't searched for in DFT.", "zero_point_terms": "They are harmonic, from the vibrations of 16 atoms at and around the reacting bonds, with all the others held. Each is for r²SCAN+rVV10's own states, and needn't suit a method whose value is between others.", "warnings": "The optimiser's points go through the program's interface for dynamics, which can warn of a trajectory's energy whenever the search jumps to an unrelated structure. A real change of electronic state at a given structure shows against its single point, and is then listed as a doubt."}, "known_errors": ["This sort of step missed our check against measurements. Against 3 measured activation energies of hydrides' and HCl's sticking on Si(001) and Ge(001), with zero-point terms added and the lowest of our mechanisms for each, r²SCAN+rVV10 was off by 0.33 eV on average (98% of their mean size), and too low in each. On the same structures the error was 0.26 eV (77%) in HSE06-D3(BJ), 0.21 eV (62%) in rev-vdW-DF2, 0.19 eV (57%) in RPBE. An apparent activation energy of sticking is only a rough measure of the saddle's energy from the gas.", "In 94 random steps of this kind, a second search with two to four times the tries found a path more than 0.1 eV lower, or one with no barrier, in 6, where barriers averaged 1.0 eV. Six slower ones hadn't ended, and neither search can find a mechanism that wasn't among its routes.", "On our structures, mostly of non-metals, VASP's single points repeated 133 of r²SCAN+rVV10's barriers to 0.008 eV on average (1% of their mean size), and 159 reaction energies to 0.012 eV (1%). A finer k-mesh moved such values by under 0.01 eV on average (under 1%), and by 0.17 eV at most.", "Energies are electronic ones, extrapolated to no smearing, with no zero-point, thermal or entropy terms and no spin–orbit coupling. They hold for this slab and coverage, and the slab's size wasn't varied for this case."], "reacting_bonds": {"site_and_mechanism": "SiH₃ goes to the Si rest atom and H to the Si adatom", "bonds_to_form": ["Si112–Si3", "H113–Si110"], "bonds_to_break": ["Si112–H113"], "bonds_free_to_break_or_stay": ["Si110–Si4"]}, "outcome": "One saddle was found on the path.", "values": [{"quantity": "barrier", "definition": "The energy of the saddle less that of the adsorbed complex. The path itself starts 0.03 eV above the latter, and no barrier between those two was calculated.", "eV": {"r²SCAN+rVV10": 0.74, "HSE06-D3(BJ)": 0.73, "rev-vdW-DF2": 0.76, "RPBE": 0.74}, "agreement": "The slab's 3 methods with dispersion span 0.03 eV, or 4% of r²SCAN+rVV10's value.", "zero_point_term_to_add_eV": {"r²SCAN+rVV10": -0.06}}, {"quantity": "saddle's energy from the gas", "definition": "The energy of the saddle less that of the reactants apart. It's negative where the saddle lies below the gas's level.", "eV": {"r²SCAN+rVV10": 0.49, "HSE06-D3(BJ)": 0.37, "rev-vdW-DF2": 0.49, "RPBE": 0.87}, "agreement": "The slab's 3 methods with dispersion agree on the sign, and span 0.12 eV, or 24% of r²SCAN+rVV10's value. RPBE, without dispersion, has the same sign as r²SCAN+rVV10.", "zero_point_term_to_add_eV": {"r²SCAN+rVV10": -0.04}}, {"quantity": "reverse barrier", "definition": "The energy of the saddle less that of the path's end.", "eV": {"r²SCAN+rVV10": 2.4, "HSE06-D3(BJ)": 2.5, "rev-vdW-DF2": 2.19, "RPBE": 2.21}, "agreement": "The slab's 3 methods with dispersion span 0.31 eV, or 13% of r²SCAN+rVV10's value.", "zero_point_term_to_add_eV": {"r²SCAN+rVV10": -0.1}}, {"quantity": "largest rise", "definition": "Each method's own largest rise from one state to a later one, between the reactants and the products, among the states that it calculated. In r²SCAN+rVV10 it's from the adsorbed complex to the saddle.", "eV": {"r²SCAN+rVV10": 0.74, "HSE06-D3(BJ)": 0.73, "rev-vdW-DF2": 0.76, "RPBE": 0.87}, "agreement": "The slab's 3 methods with dispersion span 0.03 eV, or 4% of r²SCAN+rVV10's value.", "zero_point_term_to_add_eV": {"r²SCAN+rVV10": -0.06}}, {"quantity": "adsorption energy", "definition": "The energy of the adsorbed complex less that of the reactants apart. It's negative where the gas binds, before it reacts. Only places near the reacting sites were searched.", "eV": {"r²SCAN+rVV10": -0.25, "HSE06-D3(BJ)": -0.37, "rev-vdW-DF2": -0.27, "RPBE": 0.13}, "agreement": "The slab's 3 methods with dispersion agree on the sign, and span 0.12 eV, or 48% of r²SCAN+rVV10's value. RPBE, without dispersion, has the opposite sign to r²SCAN+rVV10.", "zero_point_term_to_add_eV": {"r²SCAN+rVV10": 0.02}}, {"quantity": "reaction energy", "definition": "The energy of the path's end less that of the reactants apart. It's negative where the step releases energy. The product is the minimum in which this path ends, and may not be the lowest.", "eV": {"r²SCAN+rVV10": -1.91, "HSE06-D3(BJ)": -2.13, "rev-vdW-DF2": -1.7, "RPBE": -1.34}, "agreement": "The slab's 3 methods with dispersion agree on the sign, and span 0.43 eV, or 23% of r²SCAN+rVV10's value. RPBE, without dispersion, has the same sign as r²SCAN+rVV10.", "zero_point_term_to_add_eV": {"r²SCAN+rVV10": 0.06}}], "rate_constants": {"about": "log₁₀ of rates in s⁻¹ over one saddle at one site, by harmonic transition-state theory. Each takes its method's energies, and r²SCAN+rVV10's quantum vibrations of the atoms that the zero-point terms cover, with those under 50 cm⁻¹ raised to that. The spread is that of the methods with dispersion. It isn't the whole error, since tunnelling, other paths, anharmonic motion and the other atoms' entropy are left out. None is given where a barrier is too low for the theory, or from a molecule that the method binds by under 3kT. They haven't been checked against measurements, and aren't rates of growth or etching.", "tables": [{"of": "From the gas over the saddle. It's for a free site and an ideal gas at 1 Torr, and holds while adsorbed molecules mostly desorb again. None is given where they would mostly fill the site.", "rates": [{"celsius": 400, "log10_per_second": {"r²SCAN+rVV10": -0.3, "HSE06-D3(BJ)": 0.6, "rev-vdW-DF2": -0.3, "RPBE": -3.1}, "spread_in_decades": 0.9}, {"celsius": 600, "log10_per_second": {"r²SCAN+rVV10": 0.6, "HSE06-D3(BJ)": 1.3, "rev-vdW-DF2": 0.6, "RPBE": -1.6}, "spread_in_decades": 0.7}, {"celsius": 800, "log10_per_second": {"r²SCAN+rVV10": 1.3, "HSE06-D3(BJ)": 1.8, "rev-vdW-DF2": 1.3, "RPBE": -0.5}, "spread_in_decades": 0.5}, {"celsius": 1000, "log10_per_second": {"r²SCAN+rVV10": 1.7, "HSE06-D3(BJ)": 2.2, "rev-vdW-DF2": 1.7, "RPBE": 0.2}, "spread_in_decades": 0.5}]}, {"of": "From the adsorbed complex over the saddle. The molecule can desorb instead, so this doesn't rank gases by how readily they react.", "rates": [{"celsius": 400, "log10_per_second": {"r²SCAN+rVV10": 6.1, "HSE06-D3(BJ)": 6.1, "rev-vdW-DF2": 6.0, "RPBE": null}, "spread_in_decades": 0.1}, {"celsius": 600, "log10_per_second": {"r²SCAN+rVV10": 7.3, "HSE06-D3(BJ)": 7.3, "rev-vdW-DF2": 7.2, "RPBE": null}, "spread_in_decades": 0.1}, {"celsius": 800, "log10_per_second": {"r²SCAN+rVV10": null, "HSE06-D3(BJ)": 8.0, "rev-vdW-DF2": null, "RPBE": null}}, {"celsius": 1000, "log10_per_second": {"r²SCAN+rVV10": null, "HSE06-D3(BJ)": 8.5, "rev-vdW-DF2": null, "RPBE": null}}]}, {"of": "Backwards from the path's end over the saddle.", "rates": [{"celsius": 400, "log10_per_second": {"r²SCAN+rVV10": -4.2, "HSE06-D3(BJ)": -4.9, "rev-vdW-DF2": -2.6, "RPBE": -2.8}, "spread_in_decades": 2.3}, {"celsius": 600, "log10_per_second": {"r²SCAN+rVV10": -0.2, "HSE06-D3(BJ)": -0.8, "rev-vdW-DF2": 1.1, "RPBE": 0.9}, "spread_in_decades": 1.9}, {"celsius": 800, "log10_per_second": {"r²SCAN+rVV10": 2.3, "HSE06-D3(BJ)": 1.9, "rev-vdW-DF2": 3.4, "RPBE": 3.2}, "spread_in_decades": 1.5}, {"celsius": 1000, "log10_per_second": {"r²SCAN+rVV10": 4.1, "HSE06-D3(BJ)": 3.7, "rev-vdW-DF2": 4.9, "RPBE": 4.8}, "spread_in_decades": 1.2}]}]}, "notes": ["HSE06-D3(BJ)'s values are less sure, since the program warned of the saddle (dispersion reference change)."], "states": {"about": "All of these are r²SCAN+rVV10's, unless a key names another method. An atom's number is its place in the cell, and a bonded neighbour is any atom within about 1.3 times the sum of the covalent radii, which at a saddle can be a mere contact. Energies count from the surface before the step, with any arriving gas far away. An imaginary wavenumber is from DFT's curvature along a direction that the optimiser's model gave, so its size is a lower limit. Stiff vibrations are the harmonic ones above 1300 cm⁻¹, of the atoms around the reacting bonds alone. Bader's charges are left out where their basins were doubtful, and on a slab with covalent bonds between like atoms, where their signs can mislead. Löwdin's are on another scale, and are too positive by the electrons that their orbitals miss, as their mean shows. A slab's gap and edges are those of the whole thin slab at its k-points, surface states and underside included, so they aren't the material's own. Those points omit Γ, so they can overstate even the slab's gap, and serve only to compare states. Where a molecule has no bound empty level, its LUMO is a state of its box. The dipole is the whole cell's, and is positive where its positive end is on top.", "in_order": [{"state": "the surface before the step", "is": "a minimum", "lengths_Å": {"Si110–Si4": 2.47}, "bonded_neighbours_Å": {"Si3": "Si15 2.35, Si17 2.35, Si14 2.35", "Si4": "Si16 2.39, Si13 2.40, Si18 2.40, Si110 2.47", "Si110": "Si16 2.40, Si2 2.46, Si4 2.47, Si6 2.47"}, "loewdin_charges_e": {"Si3": -0.18, "Si4": 0.07, "Si110": 0.15, "mean of all atoms": 0.04}, "gap_eV": {"r²SCAN+rVV10": 0.8, "HSE06-D3(BJ)": 1.12}, "band_edges_from_the_vacuum_eV": {"r²SCAN+rVV10": {"highest_filled": -5.12, "lowest_empty": -4.32}, "HSE06-D3(BJ)": {"highest_filled": -5.25, "lowest_empty": -4.12}}, "dipole_e_Å": -0.23}, {"state": "the arriving gas", "is": "a molecule of SiH₄", "lengths_Å": {"Si112–H113": 1.48}, "stiff_vibrations_per_cm": [2237, 2242, 2243, 2244], "bonded_neighbours_Å": {"Si112": "H115 1.48, H114 1.48, H113 1.48, H116 1.48", "H113": "Si112 1.48"}, "loewdin_charges_e": {"Si112": 0.56, "H113": -0.08, "mean of all atoms": 0.05}, "homo_lumo_gap_eV": {"r²SCAN+rVV10": 8.81, "HSE06-D3(BJ)": 9.0}}, {"state": "the adsorbed complex", "is": "a minimum off the path, the lowest that was found with the gas whole, which may lie at another site", "energy_eV": -0.25, "lengths_Å": {"Si112–H113": 1.48, "H116–Si10": 2.93, "Si112–Si12": 3.83}, "stiff_vibrations_per_cm": [2191, 2217, 2233, 2237], "bonded_neighbours_Å": {"Si10": "Si19 2.39, Si24 2.40, Si22 2.40, Si111 2.47", "Si12": "Si23 2.39, Si22 2.40, Si14 2.40, Si109 2.47", "Si112": "H114 1.48, H115 1.48, H113 1.48, H116 1.49", "H113": "Si112 1.48", "H116": "Si112 1.49"}, "loewdin_charges_e": {"Si10": 0.07, "Si12": 0.06, "Si112": 0.53, "H113": -0.08, "H116": -0.11, "mean of all atoms": 0.04}, "gap_eV": {"r²SCAN+rVV10": 0.78, "HSE06-D3(BJ)": 1.1}, "dipole_e_Å": -0.19}, {"state": "the path's start", "is": "a minimum", "energy_eV": -0.22, "lengths_Å": {"Si112–Si3": 3.87, "H113–Si110": 3.46, "Si112–H113": 1.48, "Si110–Si4": 2.47}}, {"state": "the saddle", "is": "a saddle", "energy_eV": 0.49, "lengths_Å": {"Si112–Si3": 2.67, "H113–Si110": 1.86, "Si112–H113": 1.68, "Si110–Si4": 2.88}, "angles_deg": {"H113–Si112–Si3": 79, "Si112–H113–Si110": 175, "Si4–Si110–H113": 177}, "imaginary_wavenumber_per_cm": 364, "stiff_vibrations_per_cm": [2062, 2129, 2171], "bonded_neighbours_Å": {"Si3": "Si14 2.34, Si17 2.34, Si15 2.37, Si112 2.67", "Si4": "Si16 2.34, Si13 2.40, Si18 2.40, Si110 2.88", "Si110": "H113 1.86, Si2 2.42, Si6 2.42, Si16 2.55, Si4 2.88", "Si112": "H116 1.49, H115 1.49, H114 1.51, H113 1.68, Si3 2.67", "H113": "Si112 1.68, Si110 1.86"}, "loewdin_charges_e": {"Si3": -0.05, "Si4": 0.04, "Si110": 0.17, "Si112": 0.48, "H113": -0.12, "mean of all atoms": 0.04}, "gap_eV": {"r²SCAN+rVV10": 0.58, "HSE06-D3(BJ)": 0.87}, "dipole_e_Å": -0.33}, {"state": "the path's end", "is": "a minimum", "energy_eV": -1.91, "lengths_Å": {"Si112–Si3": 2.34, "H113–Si110": 1.5, "Si112–H113": 4.41, "Si110–Si4": 2.45}, "stiff_vibrations_per_cm": [2119, 2192, 2203, 2204], "bonded_neighbours_Å": {"Si3": "Si15 2.34, Si14 2.34, Si17 2.34, Si112 2.34", "Si4": "Si16 2.37, Si13 2.42, Si18 2.42, Si110 2.45", "Si110": "H113 1.50, Si6 2.45, Si2 2.45, Si4 2.45, Si16 2.68", "Si112": "H116 1.49, H115 1.49, H114 1.49, Si3 2.34", "H113": "Si110 1.50"}, "loewdin_charges_e": {"Si3": 0.01, "Si4": 0.02, "Si110": 0.24, "Si112": 0.4, "H113": -0.05, "mean of all atoms": 0.04}, "gap_eV": {"r²SCAN+rVV10": 0.7, "HSE06-D3(BJ)": 1.01}, "dipole_e_Å": -0.12}]}, "structures": {"about": "Positions in Å of the reacting groups and the atoms that hold them, with the vacuum along +z. The slab is periodic in its plane, so two bonded atoms may be printed a cell apart. The minima and saddles are r²SCAN+rVV10's.", "the path's start": "Si2 8.93 0.10 17.57; Si3 5.55 1.92 18.17; Si4 12.10 1.92 17.57; Si6 8.93 3.75 17.57; Si13 13.24 -0.13 17.06; Si14 6.59 0.12 17.05; Si15 3.47 1.92 17.06; Si16 9.99 1.93 16.45; Si17 6.58 3.72 17.06; Si18 13.24 3.97 17.06; Si110 9.99 1.92 18.85; Si112 6.81 0.09 21.34; H113 7.52 1.39 21.22; H114 7.40 -0.69 22.46; H115 5.37 0.31 21.58; H116 6.99 -0.69 20.09", "the saddle": "Si2 8.93 0.09 17.54; Si3 5.67 1.92 17.95; Si4 12.07 1.92 17.62; Si6 8.93 3.76 17.54; Si13 13.24 -0.10 17.09; Si14 6.63 0.04 16.95; Si15 3.46 1.93 17.11; Si16 10.02 1.93 16.49; Si17 6.63 3.81 16.96; Si18 13.24 3.95 17.09; Si110 9.54 1.93 19.00; Si112 6.34 1.83 20.53; H113 7.86 1.95 19.81; H114 7.10 1.96 21.83; H115 5.28 2.86 20.74; H116 5.81 0.44 20.59", "the path's end": "Si2 9.01 0.18 17.65; Si3 5.55 1.92 17.78; Si4 11.99 1.92 17.65; Si6 9.01 3.67 17.65; Si13 13.20 -0.09 17.09; Si14 6.69 0.02 17.02; Si15 3.34 1.92 17.01; Si16 9.99 1.92 16.39; Si17 6.68 3.82 17.02; Si18 13.20 3.94 17.09; Si110 9.99 1.93 19.07; Si112 5.57 1.92 20.12; H113 9.96 1.93 20.56; H114 6.71 2.74 20.61; H115 4.30 2.49 20.65; H116 5.72 0.53 20.63"}, "run_times": ["relaxations with the learned potential PET-MAD and D3(BJ) (111 atoms): 31 s on 8 vCPUs (AMD EPYC).", "search for the step's paths with the learned potential PET-MAD and D3(BJ) (116 atoms): 2,285 s on 16 vCPUs (AMD EPYC).", "r²SCAN+rVV10 relaxation in our DFT code, with the learned potential PET-MAD choosing the steps, 4 runs (111 to 116 atoms): 46 to 279 s each on 16 vCPUs (AMD EPYC).", "r²SCAN+rVV10 single point in our DFT code, with a search for lower electronic states, 7 runs (111 to 116 atoms): 126 to 269 s each on 16 vCPUs (AMD EPYC, Intel Xeon).", "r²SCAN+rVV10 relaxation of a molecule in our DFT code, with the learned potential PET-MAD choosing the steps (5 atoms): 19 s on 8 vCPUs (AMD EPYC).", "r²SCAN+rVV10 single point of a molecule in our DFT code, with a search for lower electronic states (5 atoms): 20 s on 8 vCPUs (AMD EPYC).", "r²SCAN+rVV10 search for saddles and their ends in our DFT code, with the learned potential PET-MAD choosing the steps (116 atoms): 1,357 s on 16 vCPUs (Intel Xeon).", "rev-vdW-DF2 single point of a molecule in our DFT code, with a search for lower electronic states (5 atoms): 10 s on 8 vCPUs (AMD EPYC).", "RPBE single point of a molecule in our DFT code, with a search for lower electronic states (5 atoms): 6 s on 8 vCPUs (AMD EPYC).", "HSE06-D3(BJ) single point of a molecule in our DFT code, with a search for lower electronic states (5 atoms): 15 s on 8 vCPUs (AMD EPYC).", "rev-vdW-DF2 single point in our DFT code, with a search for lower electronic states (111 atoms): 88 s on 16 vCPUs (AMD EPYC).", "RPBE single point in our DFT code, with a search for lower electronic states (111 atoms): 73 s on 16 vCPUs (AMD EPYC).", "HSE06-D3(BJ) single point in our DFT code, with a search for lower electronic states (111 atoms): 20 s on one H200.", "rev-vdW-DF2 single points on 3 structures in our DFT code, with a search for lower electronic states (116 atoms): 371 s on 16 vCPUs (AMD EPYC).", "RPBE single points on 3 structures in our DFT code, with a search for lower electronic states (116 atoms): 391 s on 16 vCPUs (AMD EPYC).", "HSE06-D3(BJ) single points on 3 structures in our DFT code, with a search for lower electronic states (116 atoms): 49 s on one H200.", "r²SCAN+rVV10 force constants by finite differences in our DFT code, 4 runs (111 to 116 atoms): 560 to 1,927 s each on 16 vCPUs (AMD EPYC).", "r²SCAN+rVV10 force constants by finite differences in our DFT code (5 atoms): 48 s on 8 vCPUs (AMD EPYC)."]}